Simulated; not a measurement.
{"formula": "CdSiP2", "space_group": "I-42d", "property": "relaxed structure and ground state", "method": {"name": "BLYP", "program": "dft", "in_general": "The crystal is relaxed with density functional theory in a plane-wave PAW code, using BLYP, a GGA functional, with spin. DFT starts from a learned potential's guess (PET-MAD or PET-OMat) where that lies near the starting structure, and from the starting structure too where the guess goes far. A few collinear magnetic orders are tried wherever a moment survives, and the relaxation keeps the starting symmetry unless such an order lowers it. All this is at 0 K, for perfectly ordered crystals, without zero-point energy, spin–orbit coupling, a Hubbard U or long-range dispersion forces."}, "structure": {"cell": {"a": 5.817, "c": 10.77}, "sites": [["Cd", "4a", 0, 0, 0], ["Si", "4b", 0, 0, 0.5], ["P", "8d", 0.2971, 0.25, 0.125]], "relaxed_in": "BLYP", "starting_structure": "a calculated one from the Open Quantum Materials Database", "before_relaxation": {"space_group": "I-42d", "cell": {"a": 5.714, "c": 10.494}, "sites": [["Cd", "4a", 0, 0, 0], ["Si", "4b", 0, 0, 0.5], ["P", "8d", 0.296, 0.25, 0.125]]}}, "values": {"volume_Å3_per_atom": 22.78, "density_g_per_cm3": 3.69, "formation_energy_eV_per_atom": -0.236, "band_gap_eV": 1.32, "least_direct_gap_eV": 1.32, "magnetic_order": "none"}, "notes_on_the_results": {"notes": ["Relaxed CdSiP₂: space group I-42d, 8 atoms in the primitive cell, 22.78 Å³ per atom, 3.69 g/cm³", "Neighbours: Cd has 4 P at 2.63 Å [CdP₄ tetrahedron, angles 105 to 118°]. Si has 4 P at 2.31 Å [SiP₄ tetrahedron]. P has 2 Si at 2.31 Å (118° apart) and 2 Cd at 2.63 Å. The shortest Cd–Cd distance is 3.96 Å, Cd–Si 3.96 Å and Si–Si 3.96 Å.", "Formation energy: −0.236 eV per atom, from hcp Cd (space group P6_3/mmc), Si (space group Fd-3m) and black P (space group Cmce; measured enthalpies start from red P or else from white P, which lies higher).", "Magnetism: no moments survive from a start with parallel spins.", "Band gap (BLYP): 1.32 eV, direct, at Γ."]}, "run_times": {"this_calculation": ["BLYP single point, 2 runs (8 atoms): 4 s (200 k-points) and 11 s (75 k-points, spin-polarised) on 4 vCPUs.", "BLYP relaxation (8 atoms, 75 k-points, 6 steps): 21 s on 4 vCPUs (Intel Xeon).", "BLYP single point with band energies, 2 runs (8 atoms, 75 k-points): 4 s (bands at 3 k-points) and 10 s (bands at 38 k-points) on 4 vCPUs (Intel Xeon).", "Together these used 3.3 vCPU-minutes."]}}